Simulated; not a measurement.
{"formula": "C28H8F10S4", "space_group": "P-1", "property": "band gap under pressure", "method": {"name": "r²SCAN+rVV10, from cells of slightly less and more volume with the shape and atoms relaxed, at 0 K", "program": "dft", "known_error": "In our tests of r²SCAN on nine mostly stiff crystals without moments, the gap's dE/d ln V was on average 1.0 eV from the measured one and its dE/dP 7 meV per GPa, though a soft crystal's error per GPa can be many times that."}, "notes": ["Its molecules, chains or layers are only weakly bound to one another, so the modulus, and any slope per GPa, is rough."], "caution": "Some of these results are doubtful; see the notes after them.", "structure": {"cell": {"a": 6.278, "b": 7.502, "c": 12.456, "alpha": 88.81, "beta": 78.7, "gamma": 81.65}, "sites": [["C", "2i", 0.0066, 0.0951, 0.1859], ["C", "2i", 0.0205, 0.1739, 0.3745], ["C", "2i", 0.0577, 0.5011, 0.044], ["C", "2i", 0.0851, 0.7469, 0.5197], ["C", "2i", 0.0893, 0.8259, 0.7136], ["C", "2i", 0.1657, 0.5586, 0.2217], ["C", "2i", 0.1723, 0.6179, 0.3295], ["C", "2i", 0.222, 0.0102, 0.1682], ["C", "2i", 0.239, 0.0895, 0.3516], ["C", "2i", 0.2662, 0.418, 0.0508], ["C", "2i", 0.3063, 0.6865, 0.4824], ["C", "2i", 0.3274, 0.4509, 0.1502], ["C", "2i", 0.3384, 0.0091, 0.252], ["C", "2i", 0.3552, 0.6147, 0.3763], ["H", "2i", 0.371, 0.3352, 0.9855], ["H", "2i", 0.4304, 0.697, 0.5296], ["H", "2i", 0.4838, 0.3957, 0.1703], ["H", "2i", 0.52, 0.5665, 0.3333], ["S", "2i", 0.0612, 0.2882, 0.5812], ["S", "2i", 0.0624, 0.3787, 0.8369], ["F", "2i", 0.1064, 0.8963, 0.8943], ["F", "2i", 0.2969, 0.7446, 0.7041], ["F", "2i", 0.3164, 0.9333, 0.0723], ["F", "2i", 0.3613, 0.0821, 0.4288], ["F", "2i", 0.4542, 0.0709, 0.7635]], "relaxed_in": "r²SCAN+rVV10", "starting_structure": "a measured one from the Crystallography Open Database"}, "values": {"gap_slope_with_pressure_meV_per_GPa": -73.9, "gap_slope_with_log_volume_eV": 1.09, "least_direct_gap_slope_with_log_volume_eV": 0.72, "hydrostatic_bulk_modulus_GPa": 14.7}, "ground_state": {"method": "r²SCAN+rVV10", "program": "dft", "energy_above_hull_meV_per_atom": 331, "band_gap_eV": 1.39, "magnetic_order": "none"}, "notes_on_the_results": {"notes": ["With 2% less and more volume (steps of 0.02 in ln V), and the shape and atoms relaxed, the pressure changes by +0.32 and −0.27 GPa, which is a bulk modulus of 14.7 GPa. Each 1% of volume changes a by 0.38%, b by 0.42% and c by 0.18%, and the angles too.", "The r²SCAN+rVV10 gap changes by −22 meV when squeezed and by +22 meV when stretched, so dE/d ln V is 1.09 eV and dE/dP is −73.9 meV per GPa.", "The least direct gap changes by −14 meV when squeezed and by +15 meV when stretched, so its dE/d ln V is 0.72 eV and its dE/dP is −48.8 meV per GPa.", "A slope of under 1 eV in the volume is within the method's error, so even its sign is unsure.", "The remaining notes are on the crystal's structure and ground state.", "In our tests on crystals of molecules, so narrow a gap in r²SCAN+rVV10 was typically 25 to 40% narrower than HSE06's, which may itself be too narrow."]}, "run_times": {"this_property": ["r²SCAN+rVV10 relaxation in a fixed cell, 11 runs (50 atoms, 72 k-points): from 21 s (3 steps) to 1.7 min (7 steps) on 16 vCPUs, summing to 9.7 min.", "r²SCAN+rVV10 single point with band energies, 3 runs (50 atoms, 18 k-points): from 9 s to 25 s (both of those: bands at 38 k-points) on 16 vCPUs, summing to 45 s.", "Together these used 2.8 vCPU-hours."]}}